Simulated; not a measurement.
{"formula": "ScMn6Sn6", "space_group": "P6/mmm", "property": "dilute substitutional solute", "of": {"solute": "Al"}, "method": {"name": "r²SCAN supercell, relaxed in a fixed cell and corrected for its strain", "program": "dft", "known_error": "In pure non-magnetic metals, plain r²SCAN missed 22 measured heats of solution by 0.13 eV on average and up to 0.5, 32 changes of volume by 0.6 Å³ and up to 3.8, with transition metals' the worst, and 18 bindings with a vacancy by 0.07 eV and up to 0.2, and all three heats at saturation were 0.3 to 0.7 eV too high; no compound was checked; no magnet was checked in this functional."}, "notes": ["One atom of Al took the place of one of Sn or Mn or Sc in an antiferromagnetic supercell of 52 atoms that repeats every 10.6 Å, and the atoms were relaxed in the fixed cell. Each of six unlike sites was calculated.", "An element's sites are numbered in the order in which the structure lists them.", "The values leave out spin–orbit coupling.", "The remaining notes are on the crystal's structure and ground state.", "r²SCAN can give a metal moments that are too large, or that the real one lacks, and can choose the wrong order.", "r²SCAN's large moments on Mn made several metals' volumes over 5% too large in our tests."], "caution": "Some of these results are doubtful; see the notes after them.", "values": {"replaces": "Sn", "site": ["Sn", "2c", "1/3", "2/3", 0], "heat_of_solution_from_its_element_eV": -0.26, "chemical_potential_of_the_replaced_atom_for_that_heat_from_its_element_eV": -0.03, "heat_of_solution_at_saturation_eV": 0.31, "change_of_volume_Å3_per_solute_atom": -7.5}, "structure": {"cell": {"a": 5.57, "c": 9.061}, "sites": [["Sc", "1a", 0, 0, 0], ["Mn", "6i", 0.5, 0, 0.2466], ["Sn", "2c", "1/3", "2/3", 0], ["Sn", "2d", "1/3", "2/3", 0.5], ["Sn", "2e", 0, 0, 0.3324]], "relaxed_in": "r²SCAN", "starting_structure": "a calculated one from the Materials Project"}, "ground_state": {"method": "r²SCAN", "program": "dft", "energy_above_hull_meV_per_atom": 3, "magnetic_order": "antiferromagnetic", "kind_of_order_is_decided_in_this_method": false}, "notes_on_the_results": {"notes": ["Its heat of solution on Sn1 is −0.26 eV, counted from fcc Al (space group Fm-3m), so dissolving it gives off heat. That is for the growth of the host that favours the solute most, with a chemical potential, counted from the element at 0 K, of −0.03 eV for Sn, in equilibrium with solid ScSn₂ from the Materials Project and solid ScSn (structure by analogy). The heat would be −0.16 eV on Sn2, 0.18 eV on Sn3, 0.35 eV on Mn, 0.38 eV on Mn and 0.94 eV on Sc, in the growth that favours each. So those differences needn't be site preferences. The Al prefers the site of Sn1 to that of Mn by 0.62 eV where the host is grown poorest in Sn, and the site of Sn1 to that of Mn by 0.57 eV where it is poorest in Mn or Sc. At saturation the heat on Sn1 is 0.31 eV, with chemical potentials, counted from the elements at 0 K, of −0.57 eV for Al and −0.03 eV for Sn, in equilibrium with solid Mn₃Sn₂ from the Materials Project, solid ScSn₂ from the Materials Project, solid MnAl from the Materials Project and solid ScSn (structure by analogy). That heat depends on how stable solid ScSn really is, for which only a predicted structure was used. The higher the heat at saturation, the less dissolves.", "With the Al on Sn1, relaxing moves the nearest atoms: 6 Mn by 0.06 Å inwards on average; 3 Sc by 0.04 Å inwards; 3 Sn by 0.07 Å inwards on average. The Al ends 0.05 Å off the site, and as nearest neighbours has 6 Mn at 2.65 to 2.75 Å, 3 Sn at 3.09 to 3.25 Å and 3 Sc at 3.10 to 3.22 Å. By the cell's stress and the host's bulk modulus, each atom of Al would shrink the crystal by 7.5 Å³, or 40% of a mean atom's volume. The Al itself has next to no moment. The cell has a net moment of 0.21 μB.", "On Sn2 the Al would change the volume by −7.1 Å³, and has 6 Mn at 2.75 to 2.78 Å and 3 Sn at 3.05 to 3.15 Å. On Sn3 it would change the volume by −4.8 Å³, and has 6 Mn at 2.82 to 2.91 Å, 1 Sc at 2.87 Å and 1 Sn at 2.87 Å. On Mn it would change the volume by +3.2 Å³, and has 4 Mn at 2.72 to 2.74 Å and 6 Sn at 2.78 to 2.98 Å. On Mn it would change the volume by +3.4 Å³, and has 4 Mn at 2.69 to 2.80 Å and 6 Sn at 2.81 to 3.01 Å. On Sc it would change the volume by +7.8 Å³, ends 0.75 Å off the site, and has 5 Sn at 2.69 to 3.12 Å and 2 Mn at 2.87 Å.", "No site between the atoms was calculated. Each cell was relaxed again after the Al had been pushed 0.3 Å off its place, so that no symmetry could hold it. That lowered the cell's energy by 0.10 eV for the lone Al on Sc, and the results above are for that form. A lower form may still have been missed. Zero-point motion and the entropy of vibrations are left out.", "The remaining notes are on the crystal's structure and ground state.", "The magnetic order is undecided, since the lowest states are too close to rank with confidence.", "In its magnetic order, a distortion strains the crystal by up to 0.7% and shifts atoms by up to 0.03 Å, which is averaged out in the structure that is given."]}, "run_times": {"this_property": ["Choice of a supercell: 3 s on 16 vCPUs (Intel Xeon).", "r²SCAN single point (26 atoms, 360 k-points, spin-polarised): 7 s on one H100 GPU.", "r²SCAN single point, 9 runs (spin-polarised): from 2.0 min (26 atoms, 360 k-points) to 13 min (52 atoms, 180 k-points) on 16 vCPUs, summing to 71 min.", "r²SCAN relaxation in a fixed cell, 19 runs (52 atoms, 3×3×3 k-mesh, spin-polarised): from 1.7 min (4 steps) to 6.6 min (9 steps) on 16 vCPUs, summing to 61 min.", "Together these used 35 vCPU-hours and 7 s of an H100.", "Its runs, timed or not, include those on the perfect crystal, but not any shared ones behind its elements' energies and its competing phases."]}}